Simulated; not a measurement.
{"formula": "Ni2Ta9S6", "space_group": "P-62m", "property": "dilute substitutional solute", "of": {"solute": "Cu"}, "method": {"name": "r²SCAN supercell, relaxed in a fixed cell and corrected for its strain", "program": "dft", "known_error": "In pure non-magnetic metals, plain r²SCAN missed 22 measured heats of solution by 0.13 eV on average and up to 0.5, 32 changes of volume by 0.6 Å³ and up to 3.8, with transition metals' the worst, and 18 bindings with a vacancy by 0.07 eV and up to 0.2, and all three heats at saturation were 0.3 to 0.7 eV too high; no compound was checked."}, "notes": ["One atom of Cu took the place of one of Ni or S or Ta in a supercell of 51 atoms that repeats every 10.1 Å, and the atoms were relaxed in the fixed cell. Each of five unlike sites was calculated.", "An element's sites are numbered in the order in which the structure lists them.", "The values leave out spin–orbit coupling."], "structure": {"cell": {"a": 10.145, "c": 3.387}, "sites": [["Ni", "2c", "1/3", "2/3", 0], ["Ta", "3f", 0.4538, 0, 0], ["Ta", "6k", 0.199, 0.737, 0.5], ["S", "3f", 0.7037, 0, 0], ["S", "3g", 0.2712, 0, 0.5]], "relaxed_in": "r²SCAN", "starting_structure": "a calculated one from the Materials Project"}, "values": {"replaces": "Ni", "heat_of_solution_from_its_element_eV": 0.18, "chemical_potential_of_the_replaced_atom_for_that_heat_from_its_element_eV": -0.58, "heat_of_solution_at_saturation_eV": 0.18, "change_of_volume_Å3_per_solute_atom": 0.5}, "ground_state": {"method": "r²SCAN", "program": "dft", "energy_above_hull_meV_per_atom": 0, "magnetic_order": "none"}, "notes_on_the_results": {"notes": ["Its heat of solution on Ni is 0.18 eV, counted from fcc Cu (space group Fm-3m). That is for the growth of the host that favours the solute most, with a chemical potential, counted from the element at 0 K, of −0.58 eV for Ni, in equilibrium with solid Ta₃S₂ from the Materials Project. The heat would be 1.34 eV on S1, 1.74 eV on Ta2, 2.55 eV on Ta1 and 2.57 eV on S2, in the growth that favours each. So those differences needn't be site preferences. The Cu prefers the site of Ni to that of S1 by 1.16 eV where the host is grown poorest in Ni or S, and the site of Ni to that of S1 by 1.18 eV where it is poorest in Ta. None of the compounds of Cu that were calculated would form first in that growth, so the heat at saturation is the same. The higher the heat at saturation, the less dissolves.", "With the Cu on Ni, relaxing moves the nearest atoms: 9 Ta by 0.02 Å outwards on average. The Cu stays on the site, and as nearest neighbours has 9 Ta at 2.53 to 2.94 Å. By the cell's stress and the host's bulk modulus, each atom of Cu would swell the crystal by 0.5 Å³, or 3% of a mean atom's volume. The Cu has next to no moment.", "On S1 the Cu would change the volume by −1.4 Å³, and has 5 Ta at 2.68 to 2.75 Å and 4 S at 3.16 Å. On Ta2 it would change the volume by −1.7 Å³, and has 2 Ni at 2.38 Å and 3 S at 2.51 to 2.55 Å. On Ta1 it would change the volume by −3.5 Å³, and has 3 S at 2.62 to 2.70 Å, 2 Ni at 2.94 Å and 8 Ta at 3.05 to 3.09 Å. On S2 it would change the volume by −2.9 Å³, and has 4 Ta at 2.58 to 2.85 Å.", "No site between the atoms was calculated. Each cell was relaxed again after the Cu had been pushed 0.3 Å off its place, so that no symmetry could hold it. That gained no more than 0.02 eV. A lower form may still have been missed. Zero-point motion and the entropy of vibrations are left out."]}, "run_times": {"this_property": ["Choice of a supercell: 3 s on 16 vCPUs (AMD EPYC).", "r²SCAN single point, 13 runs: from 21 s (17 atoms, 648 k-points) to 3.9 min (51 atoms, 6×6×6 k-mesh) on 16 vCPUs (AMD EPYC), summing to 18 min.", "r²SCAN relaxation in a fixed cell, 15 runs (51 atoms, 3×3×3 k-mesh): from 36 s (4 steps) to 97 s (8 steps) on 16 vCPUs (AMD EPYC), summing to 15 min.", "Together these used 8.9 vCPU-hours.", "Its runs, timed or not, include those on the perfect crystal, but not any shared ones behind its elements' energies and its competing phases."]}}